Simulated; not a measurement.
{"formula": "MgNiP", "space_group": "P-62m", "property": "optical response and colour of a metal", "method": {"name": "r²SCAN", "program": "dft", "known_error": "In our tests on 21 metals, its reflectance near 633 nm missed the measured one by 4 percentage points in the median, but by 19 to 28 in copper, TiN and AuAl₂, and in an earlier test by 38 in VN."}, "notes": ["The spectrum is that of independent particles, without local fields or spin–orbit coupling. The free electrons' damping isn't calculated, but taken as 0.1 eV. The transitions between bands are smeared by 0.1 eV, and their lifetimes, which would smooth peaks and dips, are left out.", "A reflectance is a flat surface's at normal incidence, and the colour is that of its mirror reflection in daylight. They and ε are means over polarisations. The film is free-standing and has that mean ε, and the sunlight is AM1.5G. The sphere is far smaller than the wavelength, and a value for a range is a mean over photon energy. The dip is the lowest clear local minimum from 390 to 750 nm, and its place is only rough.", "The lowest plasmon is taken as the first energy at which ε₁ rises through zero with an ε₂ under 2, or under 5 if that zero is sharp. The strongest peak of energy loss can lie far higher."], "values": {"unscreened_plasma_energy_of_free_electrons_eV": 3.91, "least_unscreened_plasma_energy_over_polarisations_eV": 3.02, "polarisation_of_plasmon_and_onset": "along c", "lowest_plasmon_eV": 1.8, "interband_onset_eV": null, "width_of_clear_window_above_plasmon_eV": 0.0, "reflectance_percent": {"450 nm": 41, "550 nm": 39, "633 nm": 31, "650 nm": 30}, "permittivity_at_633_nm": {"ε1": 7.7, "ε2": 8.7}, "dip_in_reflectance": {"wavelength_nm": 670, "reflectance_percent": 30}, "interband_ε2": {"0.5 eV": 44, "0.75 eV": 17, "1 eV": 9.5, "1.25 eV": 7.6, "1.5 eV": 6.0, "2 eV": 8.2, "3 eV": 9.5, "5 eV": 8.1}, "colour_CIELAB": {"L*": 68, "a*": -8, "b*": -4, "C*": 9}, "sunlight_absorbed_by_an_opaque_piece_percent": 53, "daylight_through_a_10_nm_film_percent": 36, "width_of_hyperbolic_range_eV": 0.0, "absorption_of_a_small_sphere_in_water_um2_per_um3": {"400 to 700 nm": 13, "700 to 1350 nm": 13}, "mean_interband_ε2_from_800_to_2500_nm": 14}, "structure": {"cell": {"a": 6.106, "c": 3.725}, "sites": [["Mg", "3f", 0.4222, 0, 0], ["Ni", "3g", 0.7606, 0, 0.5], ["P", "1a", 0, 0, 0], ["P", "2d", "1/3", "2/3", 0.5]], "relaxed_in": "r²SCAN", "starting_structure": "a calculated one from the Alexandria database"}, "ground_state": {"method": "r²SCAN", "program": "dft", "energy_above_hull_meV_per_atom": 47, "magnetic_order": "none"}, "notes_on_the_results": {"notes": ["The free electrons' plasma energy is 3.91 eV (3.0 across c and 5.3 along c). The plasmon is given for light polarised along c, where the crystal conducts best. With the transitions between bands, the lowest plasmon lies at 1.80 eV, where that polarisation's ε₁ rises through zero and ε₂, with the free electrons' part, is 2.1. With such a loss a zero counts only if its width is under a fifth of its energy, and this one's width is 0.19 eV, which depends on the assumed damping. By axis, the lowest plasmons are: none under 8 eV (a zero at 1.28 eV is too damped) across c and 1.80 eV along c.", "Up to 8 eV, the mean ε₂ of the transitions between bands has local peaks of 14 at 2.5 eV, 13 at 4.4 eV and 9.9 at 6.4 eV. For light polarised along c, the ε₂ of the transitions between bands is already over 1 at 0.3 eV, the lowest energy that is looked at, so no onset is given. It is over 1 at the plasmon, so no clear window, in which it would stay under 1, opens there.", "At 633 nm, by axis, ε is 9.8 + 12i across c and 3.5 + 1.8i along c. Depending on the polarisation, it reflects 40% across c and 12% along c, a contrast of 28 points.", "Between 0.5 and 5 eV, a small sphere of it in water absorbs with its most prominent peak at 1.63 eV, where its cross-section for each volume is 21 μm² per μm³ and ε is −3.0 + 3.5i for the polarisation that absorbs most. By 5 eV that cross-section has risen further, to 56. The sphere's plasmon needs ε₁ near −3.5 and a small ε₂.", "From 4.57 eV to 5.28 eV, ε₁ is negative for one polarisation and positive for another, and that is the widest of several such stretches. But to count as hyperbolic it has to be larger in size than ε₂ in both, and no such range is 0.05 eV wide. Within that stretch it comes nearest at 4.96 eV, where ε is −1.2 + 8.8i across c and 1.0 + 7.4i along c.", "The remaining notes are on the crystal's structure and ground state.", "Another structure of this formula, one from OQMD in space group Pnma, lies 24 meV per atom below the crystal."]}, "run_times": {"this_property": ["r²SCAN single point with independent-particle optics (9 atoms, 588 k-points, 105 bands, k·p interpolation between the k-points): 72 s on 4 vCPUs (Intel Xeon)."]}}